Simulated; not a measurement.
{"formula": "TlAgScCl5", "space_group": "C2/c", "property": "Bader charges", "method": {"name": "r²SCAN+rVV10, with Bader's analysis of the density", "program": "our DFT code", "known_error": "In our tests on over 100 crystals, our DFT code's and VASP's mean charges of an element differed by 0.01 e in the median, and by about 0.3 e at most, in perchlorates, where our DFT code's match a calculation with all the electrons."}, "notes": ["A Bader charge is not an oxidation state: in a salt it's usually smaller, and in an alloy it also counts how the atoms share the space.", "Our own script averages the atoms' charges, and gives any maximum of the density on a bond between two like atoms of a non-metal or metalloid to those atoms.", "The values leave out spin–orbit coupling.", "The remaining notes are on the crystal's structure and ground state.", "r²SCAN+rVV10 puts Cu's and Ag's filled d levels too high, so such a compound's gap is typically 1 to 2 eV too narrow, and can close."], "caution": "The crystal's structure or ground state is in some doubt; see the notes after the results.", "values": {"mean_charges_e": {"Tl": 0.78, "Ag": 0.61, "Sc": 2.02, "Cl": -0.68}, "mean_basin_volumes_Å3": {"Tl": 30.0, "Ag": 22.3, "Sc": 9.7, "Cl": 29.3}}, "structure": {"cell": {"a": 8.118, "b": 11.412, "c": 9.297, "beta": 104.48}, "sites": [["Tl", "4e", 0, 0.362, 0.25], ["Ag", "4e", 0, 0.6503, 0.25], ["Sc", "4a", 0, 0, 0], ["Cl", "4e", 0, 0.0844, 0.25], ["Cl", "8f", 0.1176, 0.1889, 0.602], ["Cl", "8f", 0.2048, 0.4282, 0.9821]], "relaxed_in": "r²SCAN+rVV10", "starting_structure": "a calculated one from the Alexandria database"}, "ground_state": {"method": "r²SCAN+rVV10", "program": "our DFT code", "energy_above_hull_meV_per_atom": 37, "magnetic_order": "none"}, "notes_on_the_results": {"notes": ["The remaining notes are on the crystal's structure and ground state.", "The crystal's relaxation moved far from the starting structure."]}, "run_times": {"this_property": ["Our DFT code, r²SCAN+rVV10 single point with Bader charges (16 atoms, 96 k-points): 19 s on 16 vCPUs (Intel Xeon)."]}}